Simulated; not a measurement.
{"formula": "HfZrO4", "space_group": "P2_1", "property": "point defect", "of": {"defect": "Ga on Zr's site"}, "method": {"name": "DD-RSH-CAM supercell at one k-point, with the atoms relaxed from where r²SCAN left them after a search in PBEsol, and corrected for its size, with r²SCAN's changes of energy in a larger supercell of 192 atoms", "program": "VASP 6.6.1, with our DFT code for the band gap and the permittivities, and pydefect 0.10.1 for the correction", "known_error": "Four deep acceptors' levels were 0.4 to 1.2 eV deeper than measured; those tests had no larger supercell and no relaxation in the hybrid. This method failed a later check on impurities of many sorts, though it would have passed without the cases in Ge. It missed 6 of 24 measured levels, and we allowed at most a fifth. With each missed one put at a band edge, it was off by 19% of the gap on average, and a guess of mid-gap by 28%. That leaves out 82 more, which it hadn't settled or hadn't been run for. Of the 17 in hosts other than Ge it missed 3, and was off by 14%, against that guess's 25%."}, "notes": ["Charges from +1 to −1 were calculated, in a supercell of 96 atoms whose images lie 10.5 Å apart. There, at one mean-value k-point, away from Γ, VASP relaxed 26 defect structures with PBEsol, and then, with r²SCAN, the best at each charge that the defect held. A relaxation stops, often at its first step in the second functional, once it is predicted to gain under 4 meV more in the first or 8 meV in the second, and that gain is counted. One that runs out of steps may have up to 50 meV left. The size correction (after Kumagai and Oba) uses a static permittivity of 20 to 26 by axis.", "VASP then relaxed the perfect cell and three of the defect's structures in DD-RSH-CAM, on the same lattice. The perfect cell's atoms moved by up to 0.06 Å, which gained 0.19 eV, and the defect's structures were given the same moves beforehand. The valence-band top is the perfect cell's highest level, moved by r²SCAN's step from its k-point to the true top. The gap of 6.74 eV is DD-RSH-CAM's by our DFT code on r²SCAN's structure, plus the 0.06 eV by which relaxing widened it at the cell's k-point. These values leave out spin–orbit coupling, which narrows the ground state's gap by 0.03 eV. DD-RSH-CAM's share of exact exchange falls from 100% at short range to 20% at long range, which is the inverse of the crystal's electronic permittivity, and is half way between at 0.3 Å. Where a band edge is made of d levels whose shell isn't full, DD-RSH-CAM's gap can be far too wide: by 1 to 3 eV in the monoxides from MnO to NiO (Liu et al., 2020, J. Phys.: Condens. Matter 32, 015502). In our tests it is 0.7 eV too wide in TiO₂, whose shell is empty, and in LiCoO₂, whose cobalt has no moment, it is 6.5 eV where HSE06 gives 4.2.", "No charge more negative than −1 was calculated, so any level at which this Ga takes electrons into its own s shell is missing. This Ga has no valence electron left to give once the defect's charge is −1, so at +1 the further holes are on the host's atoms. Only the nearest neighbours are listed, so longer bonds may be left out.", "The remaining notes are on the crystal's structure and ground state.", "The gap in r²SCAN is typically 20 to 30% too narrow, by our tests."], "values": {"host_band_gap_eV": 6.74, "stable_charges": [1, -1], "further_charges_may_be_stable": true, "transition_levels": [{"charges": "+1/-1", "above_valence_band_eV": 1.91, "below_conduction_band_eV": 4.82}]}, "structure": {"cell": {"a": 5.051, "b": 5.078, "c": 5.267, "beta": 90.03}, "sites": [["Hf", "2a", 0.2324, 0, 0.032], ["Zr", "2a", 0.2341, 0.5011, 0.4687], ["O", "2a", 0.0367, 0.2498, 0.7327], ["O", "2a", 0.0386, 0.7501, 0.7709], ["O", "2a", 0.428, 0.1387, 0.3662], ["O", "2a", 0.4338, 0.6433, 0.133]], "relaxed_in": "r²SCAN", "starting_structure": "an ordered model of a disordered alloy, made by putting other elements into a structure from the Materials Project or the Crystallography Open Database and relaxing it with the learned potential PET-OMat"}, "ground_state": {"method": "r²SCAN", "program": "our DFT code", "energy_above_hull_meV_per_atom": 19, "magnetic_order": "none"}, "notes_on_the_results": {"notes": ["With r²SCAN, VASP also relaxed the states that are stable or nearly so in a larger supercell, of 192 atoms whose images lie 14.3 Å apart, and corrected them likewise. That changed their energies by −0.01 eV at +1, +0.02 eV at 0 and +0.02 eV at −1. DD-RSH-CAM wasn't run in that cell, and its energies at those charges are given the same changes.", "As the Fermi level rises through the gap, the defect's charge goes from +1 to −1. (+1/−1) lies 1.91 eV above the valence-band top and 4.82 eV below the conduction-band bottom. It takes more than one electron at once (negative U), and there the charge 0 lies 0.19 eV higher.", "Counting from the valence-band top, the study from r²SCAN's energies, in HSE06's gap of 5.7 eV, has (+1/−1) at 1.04 eV. That puts (+1/−1) 4.66 eV below HSE06's conduction-band bottom.", "At a charge of −1, it has 6 O at 1.96 to 2.26 Å, where Zr had 7 O at 2.04 to 2.31 Å (of which 1 O is now 2.81 Å away). At a charge of +1, it has 5 O at 1.87 to 2.02 Å, where Zr had 7 O at 2.04 to 2.31 Å (of which 2 O are now 2.45 to 2.62 Å away), and lies 0.4 Å off the site, and one O atom has moved 1.1 Å off its site, and two O have formed a bond of 1.46 Å.", "The defect's own relaxation in DD-RSH-CAM gained 0.10 eV at +1, 0.20 eV at 0 and 0.03 eV at −1.", "The following capture's numbers are only for information, and aren't settled, since one of its two states isn't counted as stable. At a charge of 0 the defect can capture an electron from the conduction-band bottom, which frees 5.01 eV. The atoms then move, by 3.3 amu^½ Å in mass-weighted distance, and give 1.53 eV to phonons, so the emission peaks at 3.49 eV. Of that relaxation, 0.35 eV is the correction for the cell's size, mostly for the ions' polarisation beyond it. The motion and its forces are only those within the cell. By the forces that set off that motion, the phonons' mean energy is 49 meV, and so the Huang–Rhys factor is 31. That makes the band 0.64 eV wide at half its height in the cold, and 0.75 eV at 300 K. The two states' parabolas cross 2.0 eV up, which is the classical barrier to capture without light. Any error in DD-RSH-CAM's gap passes into these energies. This capture is at the level (0/−1), 1.73 eV above the valence-band top and 5.01 eV below the conduction-band bottom. That isn't among the levels above, since the state at a charge of 0 misses being stable by 0.19 eV where it comes nearest. In that state, with one unpaired electron and 77% of the atoms' spin on one O, it has 6 O at 1.96 to 2.10 Å, where Zr had 7 O at 2.04 to 2.31 Å (of which 1 O is now 2.82 Å away), and lies 0.3 Å off the site.", "The functionals r²SCAN, HSE06 and DD-RSH-CAM agree that this defect can turn positive (a donor level) or negative (an acceptor level), and that it is stable at a charge of +1 and −1. A level counts here however deep it is, and needn't dope the crystal. Further charges may be stable in each. The one level that can be compared is (+1/−1): r²SCAN, HSE06 and DD-RSH-CAM put it 18%, 21% and 28% of the way up their gaps, and differ by 10% of the gap. These results aren't independent: each hybrid starts from r²SCAN's structures and spins and tries no other charge, and r²SCAN takes HSE06's band edges."]}, "run_times": {"this_property": ["Our DFT code, r²SCAN DFPT permittivity and Born charges with their ground state (12 atoms, 90 k-points, further k-points of its own for the field's response): 8 s on 16 vCPUs (AMD EPYC).", "Our DFT code, RPA@r²SCAN dielectric matrix at one q-point with its ground state (12 atoms, 4 k-points, 1,213 empty bands, 150 eV screening cutoff): 12 s on 16 vCPUs (AMD EPYC).", "Our DFT code, DD-RSH-CAM single point (12 atoms, 36 k-points): 28 s on 16 vCPUs (Intel Xeon).", "Our DFT code, DD-RSH-CAM's screened stand-in single point with band energies (12 atoms, 36 k-points, bands at 9 k-points): 82 s on 16 vCPUs (AMD EPYC).", "Our DFT code, r²SCAN single point (12 atoms, 90 k-points): 17 s on 4 vCPUs (Intel Xeon Platinum 8488C).", "Our DFT code, HSE06 single point with band energies (12 atoms, 36 k-points, bands at 9 k-points): 2.0 min on 16 vCPUs (AMD EPYC).", "Our DFT code, r²SCAN single point with band energies (12 atoms, 128 k-points, bands at 4 k-points): 21 s on 4 vCPUs (Intel Xeon).", "Our DFT code, r²SCAN DFPT Γ-point phonons, permittivity and Born charges with their ground state (12 atoms, 90 k-points, further k-points of its own for the field's response): 1.8 min on 4 vCPUs (Intel Xeon 6975P-C).", "pydefect, finite-size charge corrections, 31 runs: 2 to 3 s each on 4 vCPUs, summing to 65 s.", "Its runs, timed or not, include those on the perfect crystal, and the semilocal search for the defect's structures."]}}